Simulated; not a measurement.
{"formula": "Rh2IrSn4", "space_group": "C2/m", "property": "orbital make-up of the electronic states", "method": {"name": "r²SCAN, with Löwdin's projections of the states", "program": "our DFT code", "known_error": "In our tests on 61 crystals, our DFT code and VASP agreed within 0.05 eV on a centre and 1 point on a share nine times in ten, but another choice of orbitals often changes a share by 10 to 60% of itself, and typically moves a centre by 0.1 eV, or by 0.3 for an early metal's d and 0.7 for a metal's p."}, "notes": ["Our DFT code projects the states on free atoms' orbitals, made orthogonal by Löwdin's method, and our own script averages over energy, so counts and shares are approximate.", "A shell's centre is the mean energy of the middle 80% of its filled states, over all its element's atoms, and its marks are the means around their 10% and 90% points. Its count includes its share of the bonds, so a formally empty shell has one too.", "Energies are from the Fermi level, and states are counted down to −12 eV, or −17 for Sn 5s and Sn 5p. A shell may have gaps between its marks, so its centre is a mean and needn't be a level. Weight in a distant band can pull a mark far out, and the centre too.", "Densities of states are of both spins, and are converged to about 5%, except beside narrow peaks and in dips. Those at the Fermi level are averaged over about 0.1 eV, so beside a steep edge they take in its tail.", "The rest of the states lies in shells that aren't named, such as most elements' outer s, or in no orbital, as between the atoms. Most metals' empty p shells aren't projected on, so their neighbours' counts and shares take in part of that weight.", "These states are calculated without spin–orbit coupling, which would split Ir 5d and Sn 5p."], "structure": {"cell": {"a": 13.053, "b": 3.894, "c": 6.302, "beta": 113.06}, "sites": [["Rh", "4i", 0.2451, 0, 0.3024], ["Ir", "2a", 0, 0, 0], ["Sn", "4i", 0.1555, 0, 0.8281], ["Sn", "4i", 0.403, 0, 0.7069]], "relaxed_in": "r²SCAN", "starting_structure": "a calculated one from the Alexandria database"}, "values": {"filled_shells": {"Rh 4d": {"electrons_per_atom": 8.5, "centre_eV": -2.41, "lower_mark_eV": -4.5, "upper_mark_eV": -1.0}, "Ir 5d": {"electrons_per_atom": 8.2, "centre_eV": -2.84, "lower_mark_eV": -5.0, "upper_mark_eV": -1.2}, "Sn 5s": {"electrons_per_atom": 1.5, "centre_eV": -7.41, "lower_mark_eV": -9.5, "upper_mark_eV": -2.9}, "Sn 5p": {"electrons_per_atom": 2.4, "centre_eV": -3.16, "lower_mark_eV": -6.7, "upper_mark_eV": -0.7}}, "states_at_the_fermi_level_per_eV_per_atom": 0.4, "mean_states_per_eV_per_atom_in_ranges_from_the_fermi_level": {"−1.5 to 0 eV": 0.7, "−0.3 to 0 eV": 0.42, "0 to 0.3 eV": 0.37, "0 to 1.5 eV": 0.35}, "shares_at_the_fermi_level_percent": {"Sn 5p": 46, "Rh 4d": 30, "Ir 5d": 12, "Sn 5s": 7, "the rest": 5}, "states_at_the_fermi_level_per_eV_per_atom_of_its_element": {"Rh 4d": 0.42, "Ir 5d": 0.32, "Sn 5s": 0.048, "Sn 5p": 0.32}}, "ground_state": {"method": "r²SCAN", "program": "our DFT code", "energy_above_hull_meV_per_atom": 48, "magnetic_order": "none"}, "notes_on_the_results": {"notes": ["Within 1.5 eV of the Fermi level the density of states, per eV and atom and averaged over about 0.1 eV, is highest (1.29) at the lower end of that range. Within 1.5 eV of the Fermi level it is lowest (0.23) at +0.75 eV."]}, "run_times": {"this_property": ["Our DFT code, r²SCAN single point with density of states (7 atoms, 600 k-points, 3,888-point k-mesh for the density of states): 61 s on 16 vCPUs (AMD EPYC)."]}}